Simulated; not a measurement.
{"formula": "SrThBr6", "space_group": "Pmma", "property": "point defect", "of": {"defect": "Sr on Th's site"}, "method": {"name": "HSE06 supercell at one k-point, with the atoms held where r²SCAN+rVV10 left them after a search in PBEsol, and corrected for its size", "program": "VASP 6.6.1, with our DFT code for the band gap and the permittivities, and pydefect 0.10.1 for the correction", "known_error": "This sort of defect wasn't checked systematically, but donors' levels deeper than 0.1 eV were 0.3 eV from measured ones on average, and anion vacancies' 0.5 eV; it binds localised holes less deeply than our study in r²SCAN, by up to 2 eV in the widest gaps."}, "notes": ["Charges from 0 to −2 were calculated, in a supercell of 48 atoms whose images lie 10.2 Å apart. There, at one mean-value k-point, away from Γ, VASP relaxed nine defect structures with PBEsol, and then, with r²SCAN+rVV10, the best at each charge that the defect held. A relaxation stops, often at its first step in the second functional, once it is predicted to gain under 4 meV more in the first or 8 meV in the second, and that gain is counted. One that runs out of steps may have up to 50 meV left. The size correction (after Kumagai and Oba) uses a static permittivity of 6.8 to 12.5 by axis.", "Only the nearest neighbours are listed, so longer bonds may be left out.", "The remaining notes are on the crystal's structure and ground state.", "The gap of a halide in r²SCAN+rVV10 is typically 25 to 35% too narrow, by our tests.", "With spin–orbit coupling a gap in r²SCAN+rVV10 is usually too narrow, so it needn't be nearer the real one than the gap without."], "caution": "Some of these results are doubtful; see the notes after them.", "values": {"host_band_gap_eV": 3.81, "stable_charges": null, "transition_levels": [{"charges": "0/-1", "above_valence_band_eV": null, "below_conduction_band_eV": null}, {"charges": "-1/-2", "above_valence_band_eV": null, "below_conduction_band_eV": null}]}, "structure": {"cell": {"a": 9.215, "b": 4.387, "c": 11.785}, "sites": [["Sr", "2e", 0.25, 0, 0.2379], ["Th", "2f", 0.25, 0.5, 0.7657], ["Br", "2e", 0.25, 0, 0.592], ["Br", "2f", 0.25, 0.5, 0.0487], ["Br", "4i", 0.0672, 0, 0.8638], ["Br", "4j", 0.0491, 0.5, 0.3483]], "relaxed_in": "r²SCAN+rVV10", "starting_structure": "a calculated one from the Materials Project"}, "ground_state": {"method": "r²SCAN+rVV10", "program": "our DFT code", "energy_above_hull_meV_per_atom": 32, "magnetic_order": "none"}, "notes_on_the_results": {"notes": ["VASP then ran HSE06 on two of the defect's structures and on the perfect cell, with the atoms held. Those are the states that were stable in r²SCAN or might become so, and the hybrid hasn't tested any other charge. The valence-band top is the perfect cell's highest level, moved by r²SCAN's step from its k-point to the true top, and the gap of 3.8 eV is HSE06's by our DFT code. These values leave out spin–orbit coupling, which narrows the ground state's gap by 0.17 eV.", "As the Fermi level rises through the gap, the defect's charge seems to go from 0 to −1, then −2. (0/−1) isn't settled: at a charge of 0, a further hole may well be held like the one before it, but this method can't show by how much. (−1/−2) isn't settled: at a charge of −1, the study in r²SCAN, with self-interaction taken out, traps its hole, and the hybrid binds it less than that study does, and by under 0.6 eV if at all, on a structure from that study. It isn't known whether the defect can turn positive.", "Counting from the valence-band top, the study from r²SCAN+rVV10's energies, in the same gap, has (0/−1) not settled; (−1/−2) at 1.15 eV. That study's energy at a charge of −1 isn't plain r²SCAN's, whose self-interaction tends to spread a carrier. The trapped hole's energy is taken from its orbital, as calculated in the same structure without that carrier.", "At a charge of −2, it has 9 Br at 3.14 to 3.66 Å, where Th had 9 Br at 3.00 to 3.34 Å.", "With self-interaction taken out, the study in r²SCAN traps a hole 1.15 eV from the valence-band top, at a charge of −1. Methods can differ by half an eV or more on such a carrier, even on one structure.", "Much of the conduction-band bottom lies on Th, whose 5f levels r²SCAN+rVV10 misplaces, so the defect's levels are less sure than usual.", "These further numbers aren't settled. A state at a charge of −1 isn't counted, since a carrier is bound less than in r²SCAN with its self-interaction taken out. If it is counted, then by HSE06's own states, at −1 and −2, (−1/−2) lies 0.54 eV above the valence-band top.", "HSE06 often makes so wide a gap too narrow, by a few tenths of an eV or, in the widest, by over 2 eV, so levels may lie further from one edge or both than is given, and one just inside the true gap may be missed."]}, "run_times": {"this_property": ["Our DFT code, r²SCAN single point, 2 runs (16 atoms): 13 s (24 k-points) and 20 s (84 k-points) on 4 vCPUs (AMD EPYC).", "Our DFT code, r²SCAN single point with band energies (16 atoms, 24 k-points, bands at 55 k-points): 13 s on 16 vCPUs (AMD EPYC).", "Our DFT code, r²SCAN single point with band energies (16 atoms, 24 k-points, bands at 14 k-points): 16 s on 4 vCPUs (AMD EPYC).", "Our DFT code, HSE06 single point with band energies (16 atoms, 30 k-points, bands at 1 k-point): 41 s on 32 vCPUs (AMD EPYC).", "Our DFT code, r²SCAN single point with band energies (16 atoms, 48 k-points, bands at 4 k-points): 24 s on 4 vCPUs (Intel Xeon).", "Our DFT code, r²SCAN DFPT Γ-point phonons, permittivity and Born charges with their ground state (16 atoms, 36 k-points, further k-points of its own for the field's response): 66 s on 16 vCPUs (Intel Xeon).", "pydefect, finite-size charge corrections, 18 runs: 2 to 4 s each on 4 vCPUs, summing to 40 s.", "Its runs, timed or not, include those on the perfect crystal, and the semilocal search for the defect's structures."]}}